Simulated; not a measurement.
{"formula": "Ni2NbAl", "space_group": "Fm-3m", "property": "relaxed structure and ground state", "method": {"name": "PBE", "program": "VASP 6.6.1", "in_general": "The crystal is relaxed with density functional theory in VASP, a plane-wave PAW code, using PBE, a GGA functional, with spin. DFT starts from a learned potential's guess (PET-MAD or PET-OMat) where that lies near the starting structure, and from the starting structure too where the guess goes far. A few collinear magnetic orders are tried wherever a moment survives, and the relaxation keeps the starting symmetry unless such an order lowers it. All this is at 0 K, for perfectly ordered crystals, without zero-point energy, spin–orbit coupling, a Hubbard U or long-range dispersion forces. VASP gives the energies, forces and stresses, and our own optimiser moves the atoms and the cell, with the stress corrected for the finite cutoff."}, "values": {"volume_Å3_per_atom": 13.47, "density_g_per_cm3": 7.31, "formation_energy_eV_per_atom": -0.444, "band_gap_eV": 0.0, "magnetic_order": "none"}, "structure": {"cell": {"a": 5.996}, "sites": [["Ni", "8c", 0.25, 0.25, 0.25], ["Nb", "4a", 0, 0, 0], ["Al", "4b", 0.5, 0.5, 0.5]], "relaxed_in": "PBE", "starting_structure": "a calculated one from the Materials Project", "before_relaxation": {"space_group": "Fm-3m", "cell": {"a": 5.961}, "sites": [["Ni", "8c", 0.25, 0.25, 0.25], ["Nb", "4a", 0, 0, 0], ["Al", "4b", 0.5, 0.5, 0.5]]}}, "notes_on_the_results": {"notes": ["Relaxed Ni₂NbAl: space group Fm-3m, 4 atoms in the primitive cell, 13.47 Å³ per atom, 7.31 g/cm³", "Neighbours: Ni has 4 Al at 2.60 Å, 4 Nb at 2.60 Å and 6 Ni at 3.00 Å. Nb has 8 Ni at 2.60 Å and 6 Al at 3.00 Å. Al has 8 Ni at 2.60 Å and 6 Nb at 3.00 Å.", "Formation energy: −0.444 eV per atom, from ferromagnetic fcc Ni (space group Fm-3m), bcc Nb (space group Im-3m) and fcc Al (space group Fm-3m).", "Magnetism: no moments. No lower state came from starting with parallel spins.", "Band gap (PBE): none, so it is a metal. The density of states at the Fermi level, averaged over about 0.1 eV, is 0.59 per eV per atom."]}, "run_times": {"this_calculation": ["VASP, PBE single point, 3 runs (4 atoms, light settings): from 16 s (432 k-points) to 25 s (432 k-points, spin-polarised) on 16 vCPUs, summing to 62 s.", "The learned potential PET-OMat, finite-difference Hessian to precondition DFT's relaxation, 2 runs (4 atoms): 8 to 9 s each on 4 vCPUs (Intel Xeon).", "VASP, PBE relaxation, 2 runs (4 atoms): 22 s (2,000 k-points, 1 step) and 67 s (7×7×7 k-mesh, 6 steps) on 16 vCPUs.", "VASP, PBE single point with band energies (4 atoms, 9×9×9 k-mesh, bands at 83 k-points): 22 s on 16 vCPUs (Intel Xeon).", "Together these used 47 vCPU-minutes."]}}